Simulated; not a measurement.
{"formula": "FeIr3", "space_group": "C2/m", "property": "plasma frequency and Fermi velocity", "method": {"name": "r²SCAN", "program": "The DFT code and BoltzTraP2 26.3.1", "known_error": "In our tests on 28 metals, its plasma frequencies missed the measured ones by 13% in the median and were mostly too high, most of all in the magnets Fe and FeSn, at 1.7 and 2.6 times the measured."}, "notes": ["BoltzTraP2 interpolated the bands from 5075 irreducible k-points. The sums over the Fermi surface are at 300 K, without spin–orbit coupling. The plasma frequency is Drude's, unscreened. All electrons are taken to have one mean free path λ, which isn't calculated. Correlations that make electrons heavier are left out.", "These are the figures of the magnetic order that is given, and can change much with that order.", "The remaining notes are on the crystal's structure and ground state.", "r²SCAN puts the magnetic metals Cr, Fe and Co too low in energy beside many of their compounds, so one that has been made can seem unstable, most of all where that element is among its competing phases.", "r²SCAN can give a metal moments that are too large, or that the real one lacks, and can choose the wrong order."], "values": {"plasma_frequency_eV": 4.87, "rms_fermi_velocity_1e5_m_per_s": 4.32, "resistivity_times_mean_free_path_1e-16_ohm_m2": 10.2, "lowest_plasma_frequency_eV": 3.01, "highest_plasma_frequency_eV": 6.7, "resistivity_times_mean_free_path_along_best_axis_1e-16_ohm_m2": 6.0, "resistivity_times_mean_free_path_along_worst_axis_1e-16_ohm_m2": 18.9}, "structure": {"cell": {"a": 8.915, "b": 2.712, "c": 4.642, "beta": 100.72}, "sites": [["Fe", "2a", 0, 0, 0], ["Ir", "2d", 0, 0.5, 0.5], ["Ir", "4i", 0.251, 0, 0.7518]], "relaxed_in": "r²SCAN", "starting_structure": "a calculated one from the Alexandria database"}, "ground_state": {"method": "r²SCAN", "program": "dft", "energy_above_hull_meV_per_atom": 17, "magnetic_order": "antiferromagnetic"}, "notes_on_the_results": {"notes": ["The plasma frequency is 6.70 eV along b, 4.16 along c and 3.01 normal to the bc plane, with a root mean square of 4.87. On their own k-mesh, these sums have 0.67 states per eV and atom at the Fermi level.", "The resistivity times λ is 6.00 × 10⁻¹⁶ Ω m² along b, 13.4 at 2° from c and 18.9 at 2° from the normal to the bc plane, with a harmonic mean of 10.2."]}, "run_times": {"this_property": ["r²SCAN single point with band energies, 29 runs (16 atoms, 1,080 k-points, spin-polarised): from 57 s (bands at 333 k-points) to 4.1 min (bands at 338 k-points) on 16 vCPUs, summing to 51 min.", "BoltzTraP2, band interpolation and Boltzmann transport, 4 runs (16 atoms): from 10 s (34 bands, 96 irreducible k-points) to 36 s (38 bands, 1,826 irreducible k-points) on 4 vCPUs (AMD EPYC), summing to 73 s.", "BoltzTraP2, band interpolation and Boltzmann transport (16 atoms, 38 bands, 5,075 irreducible k-points): 2.2 min on 32 vCPUs (AMD EPYC).", "Together these used 15 vCPU-hours."]}}